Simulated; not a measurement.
{"formula": "OsClF3", "space_group": "P-1", "property": "relaxed structure and formation energy", "method": {"name": "r²SCAN+rVV10", "program": "dft", "known_error": "On crystals of molecules or chains in our tests, it missed measured formation enthalpies by 0.07 eV per atom and volumes by 3% on average; but in 131 F-rich crystals, r²SCAN+rVV10, mostly without a U, made every volume smaller than the measured one, by 6% on average. Its competing phases and elements may have used any of our builds. Put on one zero, their energies agreed within 0.13 meV per atom in nine of ten, but about one magnetic run in fifty ended in another state."}, "notes": ["DFT took every step of the relaxation. No distortion of lower symmetry was looked for, except any that an order of spins or orbitals brings, so the crystal may be unstable against one.", "The values with spin–orbit coupling rest on a further run, with no atom moved and the spins started along c. All the others leave it out.", "The hull is built from a list of measured and predicted phases of these elements, in the same method. Most of those were relaxed by a learned potential and then loosely by DFT, which in a few left the potential's cell as it was.", "In our tests the cohesive energies of 22 transition metals missed by 0.4 eV per atom on average, and a compound carries its elements' errors in proportion.", "A label such as F1 counts that element's sites, in the structure's order.", "The formation energy is relative to hcp Os, Cl₂ molecules and F₂ molecules.", "Our list of phases has no other structure of this formula, so none was compared.", "Its gap is called direct or indirect in the zone of the magnetic cell, which is twice as large as the crystal's primitive cell and folds its bands.", "Without a U, the gap in r²SCAN+rVV10 of a compound with moments on an open d shell can be several times too narrow.", "The magnetic orders were compared without spin–orbit coupling, which is strong on Os, and can change which is lowest.", "r²SCAN+rVV10 can choose the wrong magnetic order, or give one to a crystal that really has none."], "caution": "Some of these results are doubtful; see the notes after them.", "structure": {"cell": {"a": 5.347, "b": 5.421, "c": 5.849, "alpha": 95.35, "beta": 102.18, "gamma": 92.27}, "sites": [["Os", "2i", 0.2071, 0.0524, 0.0747], ["Cl", "2i", 0.1785, 0.2716, 0.4017], ["F", "2i", 0.2311, 0.3371, 0.9224], ["F", "2i", 0.2845, 0.7753, 0.2366], ["F", "2i", 0.352, 0.8815, 0.8262]], "relaxed_in": "r²SCAN+rVV10", "before_relaxation": {"source": "a calculated one from the Alexandria database", "space_group": "P-1", "cell": {"a": 5.491, "b": 6.119, "c": 6.147, "alpha": 96.1, "beta": 99.76, "gamma": 98.23}, "sites": [["Os", "2i", 0.2084, 0.0604, 0.0618], ["Cl", "2i", 0.1937, 0.3236, 0.3314], ["F", "2i", 0.2517, 0.273, 0.8632], ["F", "2i", 0.2622, 0.8554, 0.268], ["F", "2i", 0.3433, 0.8587, 0.8552]]}}, "values": {"formation_energy_eV_per_atom": -1.559, "energy_above_hull_meV_per_atom": 29, "cohesive_energy_eV_per_atom": 4.07, "band_gap_eV": 1.17, "gap_is_direct": false, "least_direct_gap_eV": 1.19, "density_g_per_cm3": 5.7, "volume_Å3_per_atom": 16.47, "magnetic_order": "antiferromagnetic", "kind_of_order_is_decided_in_this_method": true, "net_moment_μB_per_formula_unit": 0.0, "formation_energy_with_spin_orbit_eV_per_atom": -1.56, "band_gap_with_spin_orbit_eV": 1.11, "dimensions_of_bonding": 1, "is_polar": false, "nearest_neighbours_Å": {"Os–F": 1.86, "Os–Cl": 2.19}, "neighbours": {"Os": "4 F (3 at 1.86 to 1.96 and 1 at 2.31 Å), 1 Cl at 2.19 Å and 1 Os at 2.23 Å", "Cl": "1 Os at 2.19 Å", "F1": "1 Os at 1.87 Å", "F2": "1 Os at 1.86 Å", "F3": "2 Os at 1.96 and 2.31 Å (109° apart)"}, "lowest_mixture_of_other_formulas": [{"formula": "OsCl2F2", "space_group": "Cmmm", "share_of_atoms": 0.5, "formation_energy_eV_per_atom": -1.309, "structure_is_from": "Alexandria"}, {"formula": "OsF5", "space_group": "P2_1/c", "share_of_atoms": 0.48, "formation_energy_eV_per_atom": -1.945, "structure_is_from": "the Materials Project"}, {"formula": "Os", "share_of_atoms": 0.02}], "energy_above_that_mixture_meV_per_atom": 29}, "notes_on_the_results": {"notes": ["The crystal's relaxation moved far from the starting structure.", "Through its 1 Cl and 4 F, Os shares an edge with 1 Os.", "The strongest bonds, judged by their lengths, form chains, and the shortest contact between those is F–F at 2.83 Å.", "Started from a learned potential's guess instead, DFT relaxes the crystal into another form, which isn't clearly lower."]}, "run_times": {"relaxation_and_ground_state": ["The learned potential PET-MAD, first guess at the structure, which DFT may not use (10 atoms): 21 s on 4 vCPUs (AMD EPYC).", "r²SCAN+rVV10 single point, 47 runs (spin-polarised): from 3 s (10 atoms, 90 k-points, light settings) to 22 s (10 atoms, 288 k-points) on 16 vCPUs, summing to 7.8 min.", "r²SCAN+rVV10 single point, 3 runs (10 atoms): from 8 s (80 k-points, light settings) to 19 s (48 k-points, spin-polarised) on 4 vCPUs (Intel Xeon), summing to 35 s.", "r²SCAN+rVV10 relaxation, 23 runs: from 6 s (20 atoms, 36 k-points, spin-polarised, 2 steps) to 60 s (10 atoms, 288 k-points, spin-polarised, 5 steps) on 16 vCPUs, summing to 10 min.", "r²SCAN+rVV10 single point with band energies, 3 runs (20 atoms, spin-polarised): from 12 s (3×3×3 k-mesh, bands at 14 k-points) to 79 s (144 k-points, bands at 125 k-points) on 16 vCPUs (Intel Xeon), summing to 2.4 min.", "r²SCAN+rVV10+SOC single point with band energies (20 atoms, 3×3×3 k-mesh, bands at 14 k-points): 15 s on 16 vCPUs (AMD EPYC).", "Together these used 5.5 vCPU-hours."]}}